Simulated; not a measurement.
{"step": "SiIN(C(CH3)(NCH(CH3)2))(CH(CH3)2)* → iPr-amd* + SiI*", "abbreviations": {"iPr-amd": "N,N'-diisopropylacetamidinate, C8H17N2"}, "face": "δ-Ni₂Si(100)", "about": "Part of a network of reactions for the thermal atomic layer deposition of Ni2Si on itself. The slab was cut from the crystal at rev-vdW-DF2's lattice (a = 5.016, b = 3.715, c = 7.040 Å), and is 6.9 Å thick, with its lowest 44% of atoms held and Ni outermost. In rev-vdW-DF2 it had the lowest surface energy, by only 1 to 3%, of 57 endings of 9 low-index faces that aren't polar, each in its smallest cell, at chemical potentials midway between those of the film's equilibria with its two neighbouring solids. In rev-vdW-DF2's tests of this slab with Cl, CO and an adatom, a finer k-mesh than the energies' moved an energy of adsorption by up to 0.007 eV (0.5%), a wider cell (where the site was the same) by 0.009 eV (0.7%), and more held layers by 0.07 eV (5.0%), where the percentages are of those energies' mean size. The film is taken to be this form of the crystal, though it may grow in another, or be amorphous.", "method": "Plane-wave PAW DFT in our DFT code. rev-vdW-DF2 made the structures and vibrations, from starts that learned potentials proposed, and r²SCAN+rVV10, optB88-vdW and RPBE are single points on those structures. optB88-vdW is close kin to rev-vdW-DF2, so their agreement shows little, and RPBE has no dispersion, so it binds large fragments too weakly. A star marks what is adsorbed. Each fragment is alone in its cell on a clean face, where a film that grows is crowded and rough. Energies are electronic, with no zero-point energy unless they say so. The slab is Ni72Si36, with its lowest 48 atoms held, in a cell of 1.57 nm² by 25 Å, with a dipole correction. Its k-mesh is 2×2 shifted for structures and 2×2 shifted for energies, which are extrapolated from a Gaussian smearing of 0.2 eV. Each energy had a search for lower electronic states. rev-vdW-DF2's also tested for a magnet, and the other methods have spin only where it found one. Wavenumbers are with the slab held still, so by the reduced mass the stretch of a bond to one of its atoms is too low, by up to about half where that atom is much the lighter. Reactants and products are each at their lowest found, and apart, from runs that aren't among those timed here. Atoms count as bonded within 1.22 times the sum of their covalent radii plus 0.1 Å, and hollows of different stacking aren't told apart.", "search": "The learned potential PET-MAD began 18 scans and 40 guesses with the bonds half made, and refined the lowest, which it also tried at 24 other places. Another learned potential climbed from 32 copies of the lowest tops. DFT tried 2 of the lowest paths, and a lower one may exist. Moves between sites and conformers are taken to be faster than the step. One calculator jumped between all these structures, which is the likely cause of any warning on its trajectory's energy.", "known_errors": ["Against 15 barriers of small molecules on Ru, Rh, Ir and NiAl, derived from measurements (three are those of functionals that match molecular beams, one of them RPBE), the mean absolute error was 0.41 eV (46% of the mean size) in rev-vdW-DF2, 0.50 (55%) in r²SCAN+rVV10, 0.35 (39%) in optB88-vdW and 0.16 (18%) in RPBE. On average rev-vdW-DF2 put the 7 from the gas 0.56 eV (77%) too low, the 5 splittings on the surface 0.29 eV (31%) too low and the 3 recombinations 0.28 eV (22%) too high. In rev-vdW-DF2, 29 differences between them of over 0.2 eV (0.87 on average) were 58% off, and 86% had the right sign. So rev-vdW-DF2 missed our pass mark (0.2 eV and 25%, with differences under 50% off and 85% right in sign). RPBE met it. Trends between faces are barely tested. No measured case had a halogen, a precursor or a large ligand, or was on Mo or a silicide.", "A random 162 steps were searched again on PET-MAD alone, about three times as hard and from another seed. In rev-vdW-DF2 its top was over 0.1 eV lower (about 14% of a typical barrier) in 24, and that much higher in 11. Only 10 of the lower ones were converged saddles that lead to the products, and those were at most 0.5 eV lower.", "As a test of the program alone, VASP made r²SCAN+rVV10 single points on the same structures for 1099 steps of smaller fragments without spin. Its barriers differed from our DFT code's by a mean 0.004 eV (0.6% of their mean size), and by at most 0.03."], "outcome": "The top is a saddle that was converged on DFT's forces, with a negative curvature along its mode. DFT relaxations from its two sides gave the structures before and after it. Those could stop at 0.05 eV/Å, so either may be a shelf and no true minimum.", "top_above_the_reactants_eV": {"rev-vdW-DF2": 0.79, "r²SCAN+rVV10": 0.86, "optB88-vdW": 0.8, "RPBE": 0.8, "range": "0.07 eV, 9% of their mean size (0.07 eV without RPBE)"}, "reaction_energy_eV": {"rev-vdW-DF2": 0.01, "r²SCAN+rVV10": 0.01, "optB88-vdW": 0.05, "RPBE": 0.19, "range": "0.18 eV, of values near zero (0.04 eV without RPBE)", "signs": "too near zero to tell"}, "rates": {"about": "By transition-state theory, at kT/h over the highest in free energy of the top and the two sides, with no tunnelling, diffusion or count of equivalent paths. Where two fragments meet, a constant is per site, and is to be multiplied by both coverages. The adsorbate's atoms vibrate harmonically on a rigid slab, with imaginary modes and those under 50 cm⁻¹ raised to that, which understates the entropy of what is loosely bound.", "°C": [200, 300, 400], "forward": {"rev-vdW-DF2_zero_point_change_to_the_top_eV": -0.02, "rev-vdW-DF2_prefactor_over_the_top_at_300_°C_per_s": "1.2e+12", "log10_rate_constant_per_s": {"rev-vdW-DF2": [3.9, 5.4, 6.4], "r²SCAN+rVV10": [3.2, 4.7, 5.8], "optB88-vdW": [3.7, 5.2, 6.2], "RPBE": [3.7, 5.2, 6.2], "range": [0.7, 0.7, 0.6], "range_without_RPBE": [0.7, 0.7, 0.6]}}, "backward": {"rev-vdW-DF2_zero_point_change_to_the_top_eV": 0.01, "rev-vdW-DF2_prefactor_over_the_top_at_300_°C_per_s": "1.2e+12", "log10_rate_constant_per_s": {"rev-vdW-DF2": [3.7, 5.2, 6.2], "r²SCAN+rVV10": [3.0, 4.6, 5.7], "optB88-vdW": [4.0, 5.4, 6.4], "RPBE": [5.4, 6.6, 7.4], "range": [2.4, 2.0, 1.7], "range_without_RPBE": [1.0, 0.8, 0.7]}}}, "in_rev-vdW-DF2": {"apart": {"SiIN(C(CH3)(NCH(CH3)2))(CH(CH3)2)*": "N to 1 Ni; Si to 3 Ni and 1 Si; I to 1 Ni", "iPr-amd*": "N to 1 Ni; N to 1 Ni and 1 Si", "SiI*": "Si to 3 Ni and 1 Si; I to 2 Ni"}, "along_the_path": {"before": {"eV_against_the_top_on_the_structures_mesh": -0.33, "parting_N17–Si18_Å": 1.87, "bonded": "N to 1 Ni (×2); Si to 4 Ni and 1 Si"}, "top": {"eV_against_the_top_on_the_structures_mesh": 0.0, "parting_N17–Si18_Å": 2.49, "bonded": "N to 1 Ni (×2); Si to 4 Ni and 1 Si"}, "after": {"eV_against_the_top_on_the_structures_mesh": -0.1, "parting_N17–Si18_Å": 3.02, "bonded": "N to 1 Ni (×2); Si to 4 Ni and 1 Si"}}, "at_the_top": {"bonds_to_the_slab_Å": {"N6–Ni(s)": [1.95], "N17–Ni(s)": [1.99], "Si18–Ni(s)": [2.34, 2.41, 2.42, 2.42], "Si18–Si(s)": [2.42]}, "own_bonds_Å": {"C1–C5": 1.52, "C5–N6": 1.33, "N6–C7": 1.49, "C7–C9": 1.53, "C7–C13": 1.53, "C5–N17": 1.36, "Si18–I19": 2.53, "N17–C20": 1.5, "C20–C22": 1.53, "C20–C26": 1.53}, "bader_charge_e": -0.16, "bader_charges_e": {"C1": 0.02, "C5": 0.97, "N6": -1.08, "C7": 0.34, "C9": 0.01, "C13": 0.01, "N17": -1.08, "Si18": 0.68, "I19": -0.42, "C20": 0.33, "C22": 0.01, "C26": 0.01}, "work_function_eV": {"clean": 4.96, "with_it": 4.23}, "d_band_centre_of_the_bonded_atoms_when_clean_eV": -1.49, "largest_move_of_a_slab_atom_Å": 0.78, "wavenumbers_cm-1": "74i 32 43 59 66 80 88 119 126 144 156 163 178 189 216 224 227 240 251 268 271 304 357 385 406 410 453 462 482 524 571 624 794 815 868 897 901 905 923 927 998 1002 1015 1092 1102 1104 1109 1153 1158 1286 1290 1303 1325 1339 1345 1349 1354 1360 1363 1398 1405 1412 1419 1420 1432 1432 1439 1446 1463 1474 2805 2925 2929 2934 2944 2953 2956 2976 2987 2996 3003 3007 3010 3022 3032 3052 3084", "structure_Å": "C1 0.00 0.00 3.87; H2 0.57 -0.93 3.97; H3 -1.06 -0.27 3.90; H4 0.22 0.63 4.75; C5 0.34 0.72 2.57; N6 -0.59 1.48 2.00; C7 -1.80 1.82 2.81; H8 -1.51 1.70 3.87; C9 -2.99 0.91 2.53; H10 -3.41 1.11 1.53; H11 -2.73 -0.16 2.57; H12 -3.79 1.09 3.26; C13 -2.19 3.29 2.69; H14 -1.32 3.96 2.76; H15 -2.71 3.49 1.73; H16 -2.90 3.54 3.50; N17 1.60 0.59 2.07; Si18 1.81 2.82 0.99; I19 2.01 4.01 3.21; C20 2.62 -0.03 2.98; H21 2.29 0.17 4.01; C22 2.73 -1.54 2.77; H23 3.22 -1.75 1.81; H24 1.75 -2.05 2.75; H25 3.34 -1.99 3.57; C26 4.00 0.62 2.88; H27 4.52 0.34 1.95; H28 3.96 1.71 2.94; H29 4.61 0.25 3.71; Ni(s) -0.41 2.21 0.20; Ni(s) 2.14 0.58 0.15; Si(s) 1.51 2.42 -1.38; Ni(s) 0.72 4.38 -0.49; Ni(s) 3.62 2.56 -0.46"}}, "notes": ["Whatever has over nine atoms other than H is in a wider cell than the rest. Each energy is taken against its own cell's clean slab."], "doubts": ["Some of these results are doubtful; see the notes after them."], "notes_on_the_results": {"doubts": ["SiI* is 0.16 eV higher in rev-vdW-DF2 in the lowest pose found with no bond past the usual limit.", "The top moves an atom of the slab by 0.78 Å, so it doesn't simply lie on the face as that was cut."]}, "run_times": ["a search for a fragment's poses with the learned potential PET-MAD (137 atoms): 4,140 s on 16 vCPUs (Intel Xeon).", "a search for a step's saddles with the learned potential PET-MAD (137 atoms): 2,489 s on 16 vCPUs (AMD EPYC).", "rev-vdW-DF2 search for a saddle and its ends in our DFT code, with the learned potential PET-MAD choosing the steps (137 atoms): 1,816 s on 16 vCPUs (AMD EPYC).", "rev-vdW-DF2 relaxation of a slab in our DFT code (108 atoms): 70 s on 16 vCPUs (AMD EPYC).", "rev-vdW-DF2 single point on a slab in our DFT code, with a search for lower electronic states, 3 runs (108 to 137 atoms): 65 to 1,021 s each on 16 vCPUs (AMD EPYC, Intel Xeon).", "r²SCAN+rVV10 single point on a slab in our DFT code, with a search for lower electronic states, 2 runs (108 to 137 atoms): 272 to 304 s each on 16 vCPUs (AMD EPYC).", "optB88-vdW single point on a slab in our DFT code, with a search for lower electronic states, 2 runs (108 to 137 atoms): 76 to 89 s each on 16 vCPUs (AMD EPYC, Intel Xeon).", "RPBE single point on a slab in our DFT code, with a search for lower electronic states, 2 runs (108 to 137 atoms): 52 to 70 s each on 16 vCPUs (AMD EPYC).", "searches for saddles and their ends with a learned potential, and not DFT (137 atoms): 33 s on one shared H100.", "rev-vdW-DF2 force constants of an adsorbate by finite differences in our DFT code, 5 runs (137 atoms): 1,007 to 1,509 s each on 16 vCPUs (AMD EPYC, Intel Xeon)."]}